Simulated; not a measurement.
{"formula": "CaLaMnTiO6", "space_group": "Pc", "property": "effective masses", "method": {"name": "r²SCAN+U without spin–orbit coupling or phonons, as the bare bands' conductivity masses, averaged over each edge's carriers at 300 K", "program": "The DFT code and BoltzTraP2 26.3.1", "known_error": "We have no test on magnets, whose masses depend strongly on the functional and the U."}, "notes": ["A carrier's mass is the harmonic mean over directions.", "The distance to the next band is the least at one k-point, among the states within 0.1 eV of the edge.", "The moments are held in their order, which a real crystal may have lost at 300 K. Another order, even of nearly the same energy, can halve or double a heavy mass.", "Values are capped at 50 mₑ. A heavier mass is only rough, and the interpolation's noise can make it far too light.", "These masses can depend strongly on the U, and with the same U two codes differed by a quarter in one of our tests. Real carriers in such a crystal may hop as small polarons, which are left out.", "The remaining notes are on the crystal's structure and ground state.", "In our tests on oxides, the gap in r²SCAN with a U missed measured ones by 0.5 eV on average, and was about as often too wide as too narrow.", "r²SCAN+U can choose the wrong magnetic order, or give one to a crystal that really has none."], "caution": "Some of these results are doubtful; see the notes after them.", "values": {"electron_mass_mₑ": 0.74, "electron_masses_by_direction_mₑ": {"normal to the ab plane": 0.45, "along b": 1.1, "along a": 1.1}, "electron_density_of_states_mass_mₑ": 0.77, "effective_density_of_conduction_states_at_300_K_per_cm3": 1.7e+19, "distance_to_the_next_conduction_band_of_its_spin_eV": 0.27, "hole_mass_mₑ": 1.0, "hole_masses_by_direction_mₑ": {"along b": 0.64, "along a": 0.7, "normal to the ab plane": "over 50"}, "hole_density_of_states_mass_mₑ": 2.7, "effective_density_of_valence_states_at_300_K_per_cm3": 1.1e+20, "distance_to_the_next_valence_band_of_its_spin_eV": 0.0}, "structure": {"cell": {"a": 5.531, "b": 5.605, "c": 9.324, "beta": 125.78}, "sites": [["Ca", "2a", 0, 0.2035, 0], ["La", "2a", 0.4842, 0.2826, 0.4992], ["Mn", "2a", 0.7405, 0.2503, 0.2485], ["Ti", "2a", 0.2408, 0.2504, 0.7504], ["O", "2a", 0.0008, 0.4487, 0.7921], ["O", "2a", 0.0701, 0.0304, 0.2863], ["O", "2a", 0.3994, 0.4674, 0.207], ["O", "2a", 0.4787, 0.0432, 0.7113], ["O", "2a", 0.5762, 0.2668, 0.0046], ["O", "2a", 0.9146, 0.2292, 0.4936]], "relaxed_in": "r²SCAN+U (U = 1.7 eV on Mn and 1.4 eV on Ti)", "starting_structure": "a calculated one from the Materials Project"}, "ground_state": {"method": "r²SCAN+U", "program": "dft", "energy_above_hull_meV_per_atom": 26, "magnetic_order": "antiferromagnetic"}, "notes_on_the_results": {"notes": ["Holes: 0.64 mₑ along b, 0.70 along a and 130 normal to the ab plane, with a harmonic mean of 1.00. Their density-of-states mass, with all bands and valleys, is 2.68 mₑ. At the edge's own wavevector, the next band of its spin lies 0.03 eV lower. Among the states within 0.1 eV of the edge, that vertical distance falls to zero.", "The gap of these bands, 0.49 eV, is well under HSE06's, 1.82, but HSE06 can overstate the gaps of such compounds, so either may be the nearer.", "The real crystal may be a metal, without these band edges.", "The magnetic cell is twice as large as the crystal's primitive cell. That folds the bands, so the next band can be the same one, brought from another wavevector."]}, "run_times": {"this_property": ["r²SCAN+U single point with band energies, 5 runs (40 atoms, 96 k-points, spin-polarised): from 2.1 min (bands at 56 k-points) to 8.7 min (bands at 320 k-points) on 16 vCPUs (AMD EPYC), summing to 32 min.", "BoltzTraP2, band interpolation and Boltzmann transport (40 atoms, 8 bands, 585 irreducible k-points): 6 s on 4 vCPUs (AMD EPYC).", "Together these used 8.5 vCPU-hours."]}}